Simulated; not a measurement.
{"formula": "Mo2C", "space_group": "R-3m", "property": "orbital make-up of the electronic states", "method": {"name": "r²SCAN, with Löwdin's projections of the states", "program": "our DFT code", "known_error": "In our tests on 61 crystals, our DFT code and VASP agreed within 0.05 eV on a centre and 1 point on a share nine times in ten, but another choice of orbitals often changes a share by 10 to 60% of itself, and typically moves a centre by 0.1 eV, or by 0.3 for an early metal's d and 0.7 for a metal's p."}, "notes": ["Our DFT code projects the states on free atoms' orbitals, made orthogonal by Löwdin's method, and our own script averages over energy, so counts and shares are approximate.", "A shell's centre is the mean energy of the middle 80% of its filled states, over all its element's atoms, and its marks are the means around their 10% and 90% points. Its count includes its share of the bonds, so a formally empty shell has one too.", "Energies are from the Fermi level, and states are counted down to −17 eV. A shell may have gaps between its marks, so its centre is a mean and needn't be a level. Weight in a distant band can pull a mark far out, and the centre too.", "Densities of states are of both spins, and are converged to about 5%, except beside narrow peaks and in dips. Those at the Fermi level are averaged over about 0.1 eV, so beside a steep edge they take in its tail.", "The rest of the states lies in shells that aren't named, such as most elements' outer s, or in no orbital, as between the atoms. Most metals' empty p shells aren't projected on, so their neighbours' counts and shares take in part of that weight."], "structure": {"cell": {"a": 2.979, "c": 14.483}, "sites": [["Mo", "6c", 0, 0, 0.2484], ["C", "3a", 0, 0, 0]], "relaxed_in": "r²SCAN", "starting_structure": "a calculated one from the Alexandria database"}, "values": {"filled_shells": {"Mo 4d": {"electrons_per_atom": 5.1, "centre_eV": -3.13, "lower_mark_eV": -7.3, "upper_mark_eV": -0.6}, "C 2p": {"electrons_per_atom": 3.1, "centre_eV": -5.43, "lower_mark_eV": -6.8, "upper_mark_eV": -2.8}}, "states_at_the_fermi_level_per_eV_per_atom": 0.49, "mean_states_per_eV_per_atom_in_ranges_from_the_fermi_level": {"−1.5 to 0 eV": 0.69, "−0.3 to 0 eV": 0.59, "0 to 0.3 eV": 0.46, "0 to 1.5 eV": 0.56}, "shares_at_the_fermi_level_percent": {"Mo 4d": 90, "C 2p": 6, "the rest": 3}, "states_at_the_fermi_level_per_eV_per_atom_of_its_element": {"Mo 4d": 0.67, "C 2p": 0.095}}, "ground_state": {"method": "r²SCAN", "program": "our DFT code", "energy_above_hull_meV_per_atom": 69, "magnetic_order": "none"}, "notes_on_the_results": {"notes": ["Within 1.5 eV of the Fermi level the density of states, per eV and atom and averaged over about 0.1 eV, is highest (0.83) at −1.25 eV. Within 1.5 eV of the Fermi level it is lowest (0.46) at +0.15 eV.", "The remaining notes are on the crystal's structure and ground state.", "The crystal lies 69 meV per atom above another structure of this formula, one from the Materials Project in space group Pbcn."]}, "run_times": {"this_property": ["Our DFT code, r²SCAN single point with density of states (3 atoms, 14×14×14 k-mesh, 26×26×26 k-mesh for the density of states): 29 s on 4 vCPUs (AMD EPYC)."]}}